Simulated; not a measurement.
{"formula": "K2ZnSi2O6", "space_group": "C222_1", "property": "band gap under pressure", "method": {"name": "r²SCAN, from cells of slightly less and more volume with the shape and atoms relaxed, at 0 K", "program": "dft", "known_error": "In our tests of r²SCAN on nine mostly stiff crystals without moments, the gap's dE/d ln V was on average 1.0 eV from the measured one and its dE/dP 7 meV per GPa, though a soft crystal's error per GPa can be many times that."}, "notes": ["The remaining notes are on the crystal's structure and ground state.", "The gap in r²SCAN is typically 20 to 30% too narrow, by our tests."], "values": {"gap_slope_with_pressure_meV_per_GPa": 80.1, "gap_slope_with_log_volume_eV": -4.16, "least_direct_gap_slope_with_log_volume_eV": -4.15, "hydrostatic_bulk_modulus_GPa": 52.0}, "structure": {"cell": {"a": 6.297, "b": 9.543, "c": 10.438}, "sites": [["K", "8c", 0.1089, 0.1736, 0.4248], ["Zn", "4b", 0, 0.8057, 0.25], ["Si", "8c", 0.1528, 0.4835, 0.637], ["O", "4a", 0.4844, 0, 0], ["O", "4b", 0, 0.451, 0.25], ["O", "8c", 0.1385, 0.0794, 0.8765], ["O", "8c", 0.2006, 0.3208, 0.6644]], "relaxed_in": "r²SCAN", "starting_structure": "a measured one from the Crystallography Open Database"}, "ground_state": {"method": "r²SCAN", "program": "dft", "energy_above_hull_meV_per_atom": 0, "band_gap_eV": 4.69, "magnetic_order": "none"}, "notes_on_the_results": {"notes": ["With 2% less and more volume (steps of 0.02 in ln V), and the shape and atoms relaxed, the pressure changes by +1.11 and −0.97 GPa, which is a bulk modulus of 52.0 GPa. Each 1% of volume changes a by 0.69%, b by 0.20% and c by 0.11%.", "The r²SCAN gap changes by +82 meV when squeezed and by −85 meV when stretched, so dE/d ln V is −4.16 eV and dE/dP is 80.1 meV per GPa.", "The least direct gap changes by +85 meV when squeezed and by −81 meV when stretched, so its dE/d ln V is −4.15 eV and its dE/dP is 79.8 meV per GPa."]}, "run_times": {"this_property": ["r²SCAN relaxation in a fixed cell, 6 runs (22 atoms, 144 k-points): from 26 s (3 steps) to 40 s (5 steps) on 16 vCPUs (AMD EPYC), summing to 3.3 min.", "r²SCAN single point with band energies, 3 runs (22 atoms, 32 k-points, bands at 52 k-points): 15 to 19 s each on 16 vCPUs (AMD EPYC), summing to 50 s.", "Together these used 66 vCPU-minutes."]}}